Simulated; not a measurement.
{"formula": "MoB", "space_group": "Cmcm", "property": "surface energy and work function", "of": {"face": "(0 0 1)", "termination": "MoB, with MoB at 1.54 Å beneath it as cut"}, "method": {"name": "r²SCAN on a slab", "program": "dft", "known_error": "In our r²SCAN tests, work functions were 0.2 eV too low on average and up to 0.7 (37 faces of 16 crystals), and five elements' mean surface energies within 21% of measurement; compounds' are untested."}, "notes": ["The surface stress is rough: in our test on one face of a metal, it went from 0.8 to 1.9 N/m with the mesh and the thickness.", "The cut breaks 37.4 Mo–Mo (2.84 to 3.08 Å), 29.9 Mo–B (2.32 Å) and 7.5 B–B (1.85 Å) bonds per nm², for the two new faces together.", "The slab is bare and stoichiometric. A learned potential (PET-OMat) chose its cut and starting positions, from which r²SCAN relaxed it. A reconstruction may have been missed, and no other thickness was tried.", "The remaining notes are on the crystal's structure and ground state.", "A real form can lie above another if it is made at high pressure or temperature. DFT can also misrank two forms, as r²SCAN puts rutile above anatase, and hcp Co above bcc."], "values": {"surface_energy_J_per_m2": 3.62, "work_function_eV": 4.25, "tensile_surface_stress_averaged_over_directions_N_per_m": 3.6, "outer_atoms_move_out_from_slab_middle_A": {"Mo": -0.11, "B": -0.04}}, "structure": {"cell": {"a": 3.147, "b": 8.493, "c": 3.083}, "sites": [["Mo", "4c", 0, 0.1444, 0.25], ["B", "4c", 0, 0.4402, 0.25]], "relaxed_in": "r²SCAN", "starting_structure": "a calculated one from the Materials Project", "slab": {"atoms": 20, "thickness_A": 15.4, "surface_cell": {"a": 3.15, "b": 4.53, "gamma": 69.7}}}, "ground_state": {"method": "r²SCAN", "program": "dft", "energy_above_hull_meV_per_atom": 12, "magnetic_order": "none"}, "notes_on_the_results": {"notes": ["The remaining notes are on the crystal's structure and ground state.", "The crystal lies 12 meV per atom above another structure of this formula, a measured one (COD 9008953) in space group I4_1/amd."]}, "run_times": {"this_property": ["The learned potential PET-OMat, first guess at the structure, which DFT may not use (4 atoms): 8 s on 4 vCPUs (Intel Xeon).", "The learned potential PET-OMat, screening and relaxations of candidate slabs, 3 runs (at most 112 atoms): from 29 s (1 face) to 77 s (12 faces) on 16 vCPUs (AMD EPYC), summing to 2.3 min.", "r²SCAN relaxation in a fixed cell, 4 runs (cell with vacuum): from 13 s (16 atoms, 144 k-points, 5 steps) to 29 s (28 atoms, 72 k-points, 7 steps) on 16 vCPUs (AMD EPYC), summing to 72 s.", "r²SCAN single point, 4 runs (cell with vacuum): from 14 s (16 atoms, 324 k-points) to 31 s (28 atoms, 156 k-points) on 16 vCPUs (AMD EPYC), summing to 82 s.", "r²SCAN single point, 3 runs (4 atoms): from 16 s (7,128 k-points) to 28 s (4,836 k-points) on 4 vCPUs (AMD EPYC), summing to 63 s.", "Together these used 82 vCPU-minutes.", "These runs were for 4 cuts of its faces together."]}}